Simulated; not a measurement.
{"formula": "Ba2Pd5In3", "space_group": "Ibam", "property": "Bader charges", "method": {"name": "r²SCAN, with Bader's analysis of the density", "program": "our DFT code", "known_error": "In our tests on over 100 crystals, our DFT code's and VASP's mean charges of an element differed by 0.01 e in the median, and by about 0.3 e at most, in perchlorates, where our DFT code's match a calculation with all the electrons."}, "notes": ["Sites are numbered by element in the order of the structure's list, and are given only where an element's atoms differ by 0.05 e or more.", "A Bader charge is not an oxidation state: in a salt it's usually smaller, and in an alloy it also counts how the atoms share the space.", "Our own script averages the atoms' charges, and gives any maximum of the density on a bond between two like atoms of a non-metal or metalloid to those atoms.", "Electrons between the atoms, as in an electride, count as an atom's unless the density has a maximum there."], "values": {"mean_charges_e": {"Ba": 1.29, "Pd": -0.71, "In": 0.32}, "charges_of_unlike_sites_e": {"Pd1": -0.8, "Pd2": -0.6, "Pd3": -0.78, "In1": 0.39, "In2": 0.28}, "mean_basin_volumes_Å3": {"Ba": 26.1, "Pd": 23.9, "In": 21.5}}, "structure": {"cell": {"a": 11.066, "b": 13.136, "c": 6.494}, "sites": [["Ba", "8j", 0.2363, 0.1275, 0], ["Pd", "4a", 0, 0, 0.25], ["Pd", "8g", 0, 0.2833, 0.25], ["Pd", "8j", 0.1573, 0.3878, 0], ["In", "4b", 0.5, 0, 0.25], ["In", "8j", 0.0978, 0.8608, 0]], "relaxed_in": "r²SCAN", "starting_structure": "a calculated one from the Alexandria database"}, "ground_state": {"method": "r²SCAN", "program": "our DFT code", "energy_above_hull_meV_per_atom": 75, "magnetic_order": "none"}, "run_times": {"this_property": ["Our DFT code, r²SCAN single point with Bader charges (20 atoms, 256 k-points): 44 s on 16 vCPUs (Intel Xeon)."]}}